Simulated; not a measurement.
{"formula": "La4Cu3O4Se4", "space_group": "I-42m", "property": "optical response and colour of a metal", "method": {"name": "r²SCAN", "program": "dft", "known_error": "In our tests on 21 metals, its reflectance near 633 nm missed the measured one by 4 percentage points in the median, but by 19 to 28 in copper, TiN and AuAl₂, and in an earlier test by 38 in VN."}, "notes": ["The spectrum is that of independent particles, without local fields or spin–orbit coupling. The free electrons' damping isn't calculated, but taken as 0.1 eV. The transitions between bands are smeared by 0.1 eV, and their lifetimes, which would smooth peaks and dips, are left out.", "A reflectance is a flat surface's at normal incidence, and the colour is that of its mirror reflection in daylight. They and ε are means over polarisations. The film is free-standing and has that mean ε, and the sunlight is AM1.5G. The sphere is far smaller than the wavelength, and a value for a range is a mean over photon energy.", "r²SCAN puts the filled d bands of Cu too high, so any transitions from them begin too low, in a true metal by some tenths of an eV. r²SCAN misplaces the f levels of La, so the transitions from or to them are unreliable.", "The lowest plasmon is taken as the first energy at which ε₁ rises through zero with an ε₂ under 2, or under 5 if that zero is sharp. The strongest peak of energy loss can lie far higher.", "The remaining notes are on the crystal's structure and ground state.", "r²SCAN binds monovalent Cu in oxides too weakly against divalent Cu and the metal, by about 0.1 eV for each Cu atom in our test against measurement. So it makes Cu₂O unstable against CuO and Cu, though the real one is stable."], "structure": {"cell": {"a": 5.744, "c": 17.384}, "sites": [["La", "8i", 0.2481, 0.2481, 0.1791], ["Cu", "2a", 0, 0, 0], ["Cu", "4c", 0, 0.5, 0], ["O", "4d", 0, 0.5, 0.25], ["O", "4e", 0, 0, 0.2513], ["Se", "8i", 0.2503, 0.2503, 0.4198]], "relaxed_in": "r²SCAN", "starting_structure": "a calculated one, made by putting other elements into a structure from the Materials Project or the Crystallography Open Database and relaxing it with the learned potential PET-OMat"}, "values": {"unscreened_plasma_energy_of_free_electrons_eV": 1.56, "least_unscreened_plasma_energy_over_polarisations_eV": 0.84, "polarisation_of_plasmon_and_onset": "across c", "lowest_plasmon_eV": 0.83, "interband_onset_eV": null, "width_of_clear_window_above_plasmon_eV": 0.94, "reflectance_percent": {"450 nm": 23, "550 nm": 19, "633 nm": 20, "650 nm": 21}, "permittivity_at_633_nm": {"ε1": 6.3, "ε2": 1.8}, "interband_ε2": {"0.5 eV": 1.7, "0.75 eV": 0.12, "1 eV": 0.41, "1.25 eV": 0.54, "1.5 eV": 0.63, "2 eV": 1.7, "3 eV": 0.93, "5 eV": 3.6}, "colour_CIELAB": {"L*": 51, "a*": 1, "b*": -7, "C*": 7}, "sunlight_absorbed_by_an_opaque_piece_percent": 78, "daylight_through_a_10_nm_film_percent": 85, "width_of_hyperbolic_range_eV": 0.17, "absorption_of_a_small_sphere_in_water_um2_per_um3": {"400 to 700 nm": 1.9, "700 to 1350 nm": 1.3}, "mean_interband_ε2_from_800_to_2500_nm": 0.45}, "ground_state": {"method": "r²SCAN", "program": "dft", "energy_above_hull_meV_per_atom": 1, "magnetic_order": "none"}, "notes_on_the_results": {"notes": ["The free electrons' plasma energy is 1.56 eV (1.8 across c and 0.8 along c). The plasmon is given for light polarised across c, where the crystal conducts best. With the transitions between bands, the lowest plasmon lies at 0.83 eV, where that polarisation's ε₁ rises through zero and ε₂, with the free electrons' part, is 0.78. By axis, the lowest plasmons are: 0.83 eV across c and 0.59 eV along c.", "Up to 8 eV, the mean ε₂ of the transitions between bands has local peaks of 1.8 at 2.0 eV, 0.89 at 2.5 eV, 7.8 at 3.9 eV and 8.8 at 6.7 eV. For light polarised across c, the ε₂ of the transitions between bands is already over 1 at 0.3 eV, the lowest energy that is looked at, so no onset is given. But it falls under 1 higher up. Counting only energies below 5 eV, it stays there longest from 0.53 eV, and that stretch ends at 1.77 eV. It stays under 1 from the plasmon up to 1.77 eV, which is a clear window of 0.94 eV.", "Between 0.5 and 5 eV, a small sphere of it in water absorbs with its most prominent peak at 0.69 eV, where its cross-section for each volume is 45 μm² per μm³ and ε is −3.5 + 1.1i for the polarisation that absorbs most. The sphere's plasmon needs ε₁ near −3.5 and a small ε₂.", "From 0.61 eV to 0.78 eV the crystal is hyperbolic: ε₁ is negative for one polarisation and positive for another, and in both larger in size than ε₂. The loss matters least at 0.64 eV, where ε is −5.4 + 1.4i across c and 1.5 + 0.32i along c. Its lower end is set by the positive ε₁, and just beyond it ε is 0.42 + 0.47i along c. Its upper end is set by the negative ε₁, and just beyond it ε is −0.75 + 0.84i across c."]}, "run_times": {"this_property": ["r²SCAN single point with independent-particle optics (15 atoms, 243 k-points, 226 bands, k·p interpolation between the k-points): 3.5 min on 4 vCPUs (AMD EPYC)."]}}